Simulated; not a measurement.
{"formula": "RbCoIrS3", "space_group": "P2_1/m", "property": "magnetic ground state among collinear orders", "method": {"name": "r²SCAN", "program": "dft", "known_error": "On insulators without a U in our tests, it told rightly whether a magnet has a net moment or is an antiferromagnet in 124 of 135, missed measured ordered moments by 0.4 μB on average, and gave an order to 9 of 22 that really have none. Its competing phases and elements may have used any of our builds. Put on one zero, their energies agreed within 0.13 meV per atom in nine of ten, but about one magnetic run in fifty ended in another state."}, "notes": ["The moments are spins alone, and a site's is that within a sphere whose radius is about 0.4 of its atom's shortest bond.", "A label such as S1 counts that element's sites, in the structure's order.", "The values with spin–orbit coupling rest on a further run, with no atom moved and the spins started along c. All the others leave it out.", "r²SCAN's large moments can open a gap in a chalcogenide or pnictide of Fe, Co or Ni that is really a metal, as FeSe is, though a real gap may also be over twice as wide."], "caution": "Some of these results are doubtful; see the notes after them.", "values": {"magnetic_order": "antiferromagnetic", "kind_of_order_is_decided_in_this_method": true, "net_moment_μB_per_formula_unit": 0.0, "site_moments_μB": {"Co": [2.11, -2.11], "S1": [0.1, -0.1], "S3": [0.05, -0.05]}, "with_spin_orbit": {"sizes_of_spin_moments_μB": {"Co": 2.1}}, "without_it_on_the_same_k_points": {"sizes_of_spin_moments_μB": {"Co": 2.11}}, "list_of_orders": [{"order": "the ground state's order (spins opposed in half of the Co–Co pairs at 2.53 Å, half at 7.95 Å and half at 8.15 Å)", "energy_meV_per_magnetic_atom": -22}, {"order": "parallel spins", "energy_meV_per_magnetic_atom": 0}, {"order": "spins opposed in none of the Co–Co pairs at 2.53 Å, all at 7.95 Å and none at 8.15 Å", "energy_meV_per_magnetic_atom": 0.0}, {"order": "spins opposed in none of the Co–Co pairs at 2.53 Å, all at 7.95 Å and all at 8.15 Å", "energy_meV_per_magnetic_atom": 1.1}, {"order": "spins opposed in all of the Co–Co pairs at 2.53 Å, all at 7.95 Å and all at 8.15 Å", "energy_meV_per_magnetic_atom": 32}]}, "structure": {"cell": {"a": 8.271, "b": 3.659, "c": 9.37, "beta": 115.45}, "sites": [["Rb", "2e", 0.2399, 0.25, 0.2581], ["Co", "2e", 0.0854, 0.25, 0.6017], ["Ir", "2e", 0.6739, 0.25, 0.1537], ["S", "2e", 0.1341, 0.25, 0.8553], ["S", "2e", 0.523, 0.25, 0.8743], ["S", "2e", 0.7761, 0.25, 0.4417]], "relaxed_in": "r²SCAN", "starting_structure": "a calculated one from the Alexandria database"}, "ground_state": {"method": "r²SCAN", "program": "dft", "energy_above_hull_meV_per_atom": 20}, "notes_on_the_results": {"notes": ["By their coarse meshes of k-points, the list's energies can be several meV off.", "Spins are opposed in half of the Co–Co pairs at 2.58 Å and in all at 3.66 Å. The spins form alternating (012) layers, 2.8 Å apart.", "This is the lowest state found from ten collinear starts. The list's distances and energies, per Co, are from rougher runs with fewer k-points, on the structure relaxed from parallel spins. With the two compared states relaxed and with the full k-points, this state lies 52 meV per Co below parallel spins. The list leaves out further states, from +1.5 up. In the list, the states at 0, 0.0 and +1.1 are metals.", "In its magnetic order, a distortion strains the crystal by up to 0.9% and shifts atoms by up to 0.07 Å, which is averaged out in the structure that is given."]}}